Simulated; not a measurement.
{"formula": "LuRuO4", "space_group": "P2_1/c", "property": "band gap", "method": {"name": "HSE06, without phonons or spin–orbit coupling", "program": "dft", "known_error": "In our one test on a magnet of a 4d or 5d metal HSE06's gap was about 2 eV wider than the measured one, and in 44 magnetic insulators of 3d metals it missed by 0.7 eV on average."}, "notes": ["Whether the gap is direct is judged in the zone of the magnetic cell, which is twice as large as the crystal's primitive cell and folds its bands.", "The remaining notes are on the crystal's structure and ground state.", "r²SCAN can choose the wrong magnetic order, or give one to a crystal that really has none."], "caution": "The crystal's structure or ground state is in some doubt; see the notes after the results.", "structure": {"cell": {"a": 7.408, "b": 5.214, "c": 7.298, "beta": 98.72}, "sites": [["Lu", "4e", 0.1527, 0.2176, 0.3892], ["Ru", "4e", 0.337, 0.729, 0.1959], ["O", "4e", 0.1078, 0.5205, 0.176], ["O", "4e", 0.1874, 0.0128, 0.1174], ["O", "4e", 0.3296, 0.6255, 0.9416], ["O", "4e", 0.4341, 0.1025, 0.8055]], "relaxed_in": "r²SCAN", "starting_structure": "a guess, made by putting other elements into another crystal's structure, and relaxing or resizing it with learned potentials"}, "values": {"band_gap_eV": 1.9, "gap_type": "direct", "least_direct_gap_eV": 1.9}, "ground_state": {"method": "r²SCAN", "program": "dft", "energy_above_hull_meV_per_atom": 0, "band_gap_eV": 0.79, "magnetic_order": "antiferromagnetic"}, "notes_on_the_results": {"notes": ["The remaining notes are on the crystal's structure and ground state.", "The ground state leaves out spin–orbit coupling, which is strong on Ru, and can change or remove the moments, and with them the order and any gap."]}, "run_times": {"this_property": ["HSE06 single point with band energies (48 atoms, 12 k-points, bands at 3 k-points, spin-polarised): 1.7 min on 32 vCPUs (AMD EPYC)."]}}